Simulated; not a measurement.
{"material": "amorphous Ge₄₀Te₄₅Se₁₅", "nominal_atomic_percent": {"Ge": 40.0, "Se": 15.0, "Te": 45.0}, "how_its_cells_were_made": "A learned potential (a NEP) cooled 6 melts of about 100 atoms (starting temperature 1200 K) at 0.7 to 2.1 K/ps, under 0.3 GPa, and another, PET-MAD, annealed them. VASP, in r²SCAN+rVV10 without spin, then relaxed each glass's atoms and volume at 0 K. The melts were cooled under a load, which was chosen to bring six trial glasses near their measured densities. So fast a quench leaves more disorder than a real glass has, and the composition may really crystallise or unmix.", "cell": "Number 1 of 6. One cell's values scatter about the glass's.", "atoms_in_the_cell": {"Ge": 40, "Se": 15, "Te": 45}, "structure": {"method": "A learned potential's quench, last relaxed in r²SCAN+rVV10 by our DFT code.", "cubic_cell_side_angstrom": 14.641, "positions_angstrom": {"Ge": [[12.16, 13.12, 0.97], [4.8, 5.52, 2.79], [3.0, 7.61, 11.25], [12.83, 8.64, 5.7], [13.35, 6.72, 2.79], [10.74, 1.55, 8.5], [5.93, 5.18, 10.4], [11.26, 3.82, 0.72], [14.37, 8.83, 11.94], [4.92, 9.7, 4.24], [9.89, 5.35, 9.51], [1.89, 0.15, 10.07], [1.39, 4.3, 2.86], [6.17, 1.65, 9.38], [1.5, 0.54, 0.61], [14.16, 5.56, 10.79], [2.29, 14.31, 6.01], [7.96, 2.85, 2.82], [2.72, 3.73, 10.2], [11.33, 3.39, 3.26], [14.04, 0.82, 3.57], [14.47, 1.77, 9.7], [7.5, 10.02, 14.35], [4.76, 14.48, 12.81], [6.88, 11.38, 8.92], [9.66, 9.54, 7.87], [10.48, 8.92, 1.77], [10.67, 11.52, 13.02], [11.07, 8.39, 11.87], [8.06, 8.18, 11.31], [4.8, 2.35, 1.11], [2.32, 7.8, 5.13], [6.83, 6.9, 1.6], [10.84, 2.5, 12.02], [3.13, 12.3, 2.34], [6.6, 13.78, 0.89], [14.01, 12.94, 3.27], [2.66, 11.28, 12.11], [9.33, 9.79, 4.05], [9.64, 12.92, 7.18]], "Se": [[5.71, 3.27, 3.52], [13.47, 9.04, 3.46], [11.38, 6.62, 1.51], [5.45, 3.07, 11.34], [13.06, 7.13, 12.92], [0.68, 7.86, 9.98], [9.51, 1.27, 10.52], [6.92, 0.5, 13.45], [0.64, 6.32, 1.53], [11.76, 13.83, 13.25], [11.77, 1.23, 4.2], [3.35, 4.41, 1.1], [9.29, 3.97, 4.4], [8.94, 8.14, 0.0], [7.37, 10.44, 12.03]], "Te": [[1.54, 12.17, 4.63], [7.75, 11.41, 6.25], [1.54, 9.48, 13.66], [7.6, 4.81, 8.41], [12.28, 10.4, 0.34], [13.49, 2.62, 12.0], [9.93, 4.98, 12.08], [3.8, 6.01, 9.06], [0.59, 3.93, 8.47], [4.33, 2.4, 7.5], [7.2, 8.65, 8.75], [3.37, 5.41, 5.08], [4.89, 0.1, 6.0], [1.63, 4.93, 12.39], [13.17, 4.8, 4.57], [0.32, 12.8, 0.7], [0.17, 7.14, 6.56], [8.96, 0.74, 6.78], [12.67, 10.6, 11.06], [10.36, 7.72, 5.58], [2.84, 1.65, 13.27], [6.01, 6.72, 12.44], [2.95, 8.78, 2.72], [7.09, 8.09, 4.09], [0.9, 1.82, 5.48], [4.32, 12.22, 14.0], [3.76, 10.12, 10.12], [11.5, 3.97, 8.05], [8.69, 12.0, 0.88], [1.46, 13.1, 8.13], [14.34, 2.29, 1.34], [3.79, 9.43, 6.57], [8.19, 0.29, 2.84], [5.48, 12.15, 3.65], [8.54, 3.81, 0.44], [11.31, 7.59, 9.27], [10.17, 1.32, 14.31], [12.92, 0.13, 8.35], [4.56, 14.14, 10.23], [9.53, 12.03, 9.64], [5.27, 8.84, 0.47], [3.22, 0.49, 2.56], [11.72, 12.51, 5.55], [0.75, 13.05, 11.72], [13.12, 10.77, 7.12]]}}, "density": {"method": "The volume that VASP's r²SCAN+rVV10 gave after the learned potential's quench.", "known_error": "It was about 4% under the measured density in 32 chalcogenide glasses and films.", "g_per_cm3": 5.2}, "thermal_conductivity": {"method": "Calculated by the harmonic theory of Allen and Feldman, in r²SCAN+rVV10 without spin, by our plane-wave PAW DFT code. That relaxed the cell's atoms again at its volume, to 0.003 eV/Å, and found its force constants by perturbation theory, at 300 eV and Γ. They were interpolated to 4×4×4 wavevectors. The long-ranged forces of the Born charges are left out in this cell, where the filled and empty levels at that k-point, which may be a defect's, lie within 0.5 eV, and the levels there are smeared by 0.05 eV. A mode's diffusivity sums its couplings to the others by the heat flux, and we gave that sum's delta function a Gaussian's standard deviation of 0.32 meV, which is four spacings of the lower half of the modes. The modes have Bose–Einstein statistics, and the structure is frozen at every temperature. Anharmonicity, the long free paths of sound waves, any electrons' heat and a film's interfaces are left out.", "known_error": "It usually reads low, and it failed its check on changes. For about 35 chalcogenide glasses and films at room temperature, it gave a median of about 0.75 of the measured value, and 0.6 to 1.15 for eight in ten. Most bulk selenides read about 0.7, as did Ge₂Sb₂Te₅, the best-measured film, while one laboratory's films and two Te-rich glasses mostly read high. It followed the changes among bulk Ge–Ga–Se glasses, but among like tellurides it did worse than assuming none. Other temperatures are unchecked, and many such glasses soften or crystallise below 600 K.", "at_300_k_w_per_m_k": 0.147, "along_x_y_and_z_at_300_k_w_per_m_k": [0.164, 0.154, 0.122], "by_temperature_w_per_m_k": {"100 K": 0.137, "150 K": 0.143, "200 K": 0.145, "250 K": 0.146, "300 K": 0.147, "400 K": 0.147, "500 K": 0.148, "600 K": 0.148}}, "notes_on_the_results": {"remarks": ["1 of the 6 melts showed Bragg peaks at first, and ended amorphous only when cooled again, faster."]}, "run_times": ["r²SCAN+rVV10 relaxation, perturbation theory and Allen–Feldman sums in our DFT code (100 atoms): 1,009 s on 16 vCPUs (AMD EPYC)."]}